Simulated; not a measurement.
{"formula": "Hg2As3Cl", "space_group": "C2/c", "property": "orbital make-up of the electronic states", "method": {"name": "r²SCAN+rVV10, with Löwdin's projections of the states", "program": "our DFT code", "known_error": "In our tests on 61 crystals, our DFT code and VASP agreed within 0.05 eV on a centre and 1 point on a share nine times in ten, but another choice of orbitals often changes a share by 10 to 60% of itself, and typically moves a centre by 0.1 eV, or by 0.3 for an early metal's d and 0.7 for a metal's p."}, "notes": ["Our DFT code projects the states on free atoms' orbitals, made orthogonal by Löwdin's method, and our own script averages over energy, so counts and shares are approximate.", "A shell's centre is the mean energy of the middle 80% of its filled states, over all its element's atoms, and its marks are the means around their 10% and 90% points. Its count includes its share of the bonds, so a formally empty shell has one too.", "Energies are from the valence-band top, and states are counted down to −17 eV. A shell may have gaps between its marks, so its centre is a mean and needn't be a level. Weight in a distant band can pull a mark far out, and the centre too.", "The shares of the highest filled and the lowest empty state are means over any states that are degenerate with them. Those within 0.3 eV can differ, since a flatter band nearby can outweigh that state.", "The rest of the states lies in shells that aren't named, such as most elements' outer s, or in no orbital, as between the atoms. Most metals' empty p shells aren't projected on, so their neighbours' counts and shares take in part of that weight.", "These states are calculated without spin–orbit coupling, which would split Hg 5d.", "The remaining notes are on the crystal's structure and ground state.", "The gap in r²SCAN+rVV10 is typically 20 to 30% too narrow, by our tests."], "values": {"filled_shells": {"Hg 5d": {"electrons_per_atom": 9.9, "centre_eV": -6.5, "lower_mark_eV": -7.1, "upper_mark_eV": -5.8}, "As 4s": {"electrons_per_atom": 1.8, "centre_eV": -10.57, "lower_mark_eV": -13.4, "upper_mark_eV": -4.2}, "As 4p": {"electrons_per_atom": 3.5, "centre_eV": null, "lower_mark_eV": null, "upper_mark_eV": -0.6}, "Cl 3p": {"electrons_per_atom": 5.7, "centre_eV": -1.98, "lower_mark_eV": -3.9, "upper_mark_eV": -1.0}}, "shares_within_0.3_eV_of_the_valence_band_top_percent": {"As 4p": 74, "Cl 3p": 8, "As 4s": 4, "Hg 5d": 2, "the rest": 12}, "shares_within_0.3_eV_of_the_conduction_band_bottom_percent": {"As 4p": 51, "As 4s": 17, "Cl 3p": 4, "Hg 5d": 2, "the rest": 26}, "shares_of_the_highest_filled_state_percent": {"As 4p": 78, "Cl 3p": 5, "As 4s": 4, "Hg 5d": 2, "the rest": 11}, "shares_of_the_lowest_empty_state_percent": {"As 4p": 56, "As 4s": 14, "Hg 5d": 3, "Cl 3p": 1, "the rest": 26}}, "structure": {"cell": {"a": 7.971, "b": 9.221, "c": 8.193, "beta": 100.2}, "sites": [["Hg", "8f", 0.2203, 0.1325, 0.1513], ["As", "4e", 0, 0.2954, 0.25], ["As", "8f", 0.1322, 0.4381, 0.4879], ["Cl", "4e", 0, 0.862, 0.25]], "relaxed_in": "r²SCAN+rVV10", "starting_structure": "a calculated one, made by putting other elements into a structure from the Materials Project or the Crystallography Open Database and relaxing it with the learned potential PET-OMat"}, "ground_state": {"method": "r²SCAN+rVV10", "program": "our DFT code", "energy_above_hull_meV_per_atom": 0, "magnetic_order": "none"}, "notes_on_the_results": {"notes": ["Part of As 4p lies far down, among the s bands, which pull its lower mark down to −8.2 eV, and can pull its centre too, which comes out at −3.04 eV, so neither is given as a value."]}, "run_times": {"this_property": ["Our DFT code, r²SCAN+rVV10 single point with density of states (12 atoms, 75 k-points, 700-point k-mesh for the density of states): 62 s on 16 vCPUs (Intel Xeon)."]}}